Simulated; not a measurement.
{"formula": "CuAl3As2Se2", "space_group": "P-4m2", "property": "self-trapping of a carrier as a small polaron", "of": {"carrier": "electron"}, "method": {"name": "r²SCAN supercell at one k-point, searched from several distortions in PBEsol, with the carrier's self-interaction avoided by taking its energy from an orbital of the distorted, neutral cell and its forces from a run with a twentieth of it", "program": "VASP 6.6.1, with our DFT code for the permittivities", "known_error": "In 34 cases in oxides and halides, of which only three were free holes, it agreed with measurement on whether a carrier traps itself."}, "notes": ["A starting distortion around a single atom was calculated for Al and Cu, and for no other element.", "Only a few of the crystal's bonds and sites were distorted, so a trap elsewhere isn't ruled out.", "The remaining notes are on the crystal's structure and ground state.", "r²SCAN puts Cu's and Ag's filled d levels too high, so such a compound's gap is typically 0.6 to 1.1 eV too narrow, and can close."], "structure": {"cell": {"a": 3.972, "c": 11.271}, "sites": [["Cu", "1a", 0, 0, 0], ["Al", "1d", 0, 0, 0.5], ["Al", "2f", 0.5, 0.5, 0.2469], ["As", "2g", 0, 0.5, 0.3728], ["Se", "2g", 0, 0.5, 0.8779]], "relaxed_in": "r²SCAN", "starting_structure": "a calculated one, made by putting other elements into a structure from the Materials Project or the Crystallography Open Database and relaxing it with the learned potential PET-OMat"}, "values": {"trapping_energy_eV": 0.0}, "ground_state": {"method": "r²SCAN", "program": "our DFT code", "energy_above_hull_meV_per_atom": 10, "magnetic_order": "none"}, "notes_on_the_results": {"notes": ["The supercell has 64 atoms, and its images lie 11.2 Å apart. In that cell, at one mean-value k-point, away from Γ, VASP relaxed four starting distortions with PBEsol, in which none bound the electron, and then the likeliest of them with r²SCAN. In r²SCAN, at that k-point, the undistorted cell's lowest empty orbital is 46% on Al, 25% on As, 19% on Se and 9% on Cu, counting only what lies within spheres about the atoms, which would miss much of it if it is s-like.", "No self-trapped electron was found. From the likeliest starting structure it spread too far to count as localised in both functionals, even when the forces that it exerts on the atoms were artificially increased. So the trapping energy is given as 0. A large polaron, wider than the cell, isn't ruled out."]}, "run_times": {"this_property": ["Our DFT code, r²SCAN single point (8 atoms, 50 k-points): 8 s on 4 vCPUs (AMD EPYC).", "Our DFT code, r²SCAN DFPT Γ-point phonons, permittivity and Born charges with their ground state (8 atoms, 128 k-points, further k-points of its own for the field's response): 41 s on 16 vCPUs (AMD EPYC)."]}}